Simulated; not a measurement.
{"formula": "La2NiRh3Sn4", "space_group": "P-4m2", "property": "plasma frequency and Fermi velocity", "method": {"name": "r²SCAN", "program": "The DFT code and BoltzTraP2 26.3.1", "known_error": "In our tests on 28 metals, its plasma frequencies missed the measured ones by 13% in the median and were mostly too high, most of all in the magnets Fe and FeSn, at 1.7 and 2.6 times the measured."}, "notes": ["BoltzTraP2 interpolated the bands from 252 irreducible k-points. The sums over the Fermi surface are at 300 K, without spin–orbit coupling. The plasma frequency is Drude's, unscreened. All electrons are taken to have one mean free path λ, which isn't calculated. Correlations that make electrons heavier are left out."], "structure": {"cell": {"a": 4.576, "c": 10.339}, "sites": [["La", "2g", 0, 0.5, 0.2426], ["Ni", "1a", 0, 0, 0], ["Rh", "1b", 0.5, 0.5, 0], ["Rh", "2g", 0, 0.5, 0.6301], ["Sn", "1c", 0.5, 0.5, 0.5], ["Sn", "1d", 0, 0, 0.5], ["Sn", "2g", 0, 0.5, 0.8805]], "relaxed_in": "r²SCAN", "starting_structure": "a calculated one from the Alexandria database"}, "values": {"plasma_frequency_eV": 3.95, "rms_fermi_velocity_1e5_m_per_s": 4.36, "resistivity_times_mean_free_path_1e-16_ohm_m2": 14.3, "lowest_plasma_frequency_eV": 2.38, "highest_plasma_frequency_eV": 4.53, "resistivity_times_mean_free_path_along_best_axis_1e-16_ohm_m2": 10.9, "resistivity_times_mean_free_path_along_worst_axis_1e-16_ohm_m2": 39.1}, "ground_state": {"method": "r²SCAN", "program": "dft", "energy_above_hull_meV_per_atom": 35, "magnetic_order": "none"}, "notes_on_the_results": {"notes": ["The plasma frequency is 4.53 eV in the ab plane and 2.38 along c, with a root mean square of 3.95. On their own k-mesh, these sums have 0.68 states per eV and atom at the Fermi level.", "The resistivity times λ is 10.9 × 10⁻¹⁶ Ω m² in the ab plane and 39.1 along c, with a harmonic mean of 14.3."]}, "run_times": {"this_property": ["r²SCAN single point with band energies (10 atoms, 196 k-points, bands at 50 k-points): 21 s on 4 vCPUs (AMD EPYC).", "r²SCAN single point with band energies, 4 runs (10 atoms, 196 k-points): from 14 s (bands at 105 k-points) to 26 s (bands at 320 k-points) on 16 vCPUs (AMD EPYC), summing to 83 s.", "BoltzTraP2, band interpolation and Boltzmann transport, 3 runs (10 atoms, 8 bands): from 3 s (50 irreducible k-points) to 4 s (252 irreducible k-points) on 4 vCPUs (Intel Xeon), summing to 10 s.", "Together these used 24 vCPU-minutes."]}}